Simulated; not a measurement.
{"property": "core-level binding energies and their shifts (XPS)", "surface": "Si(100)-(2×1), with one F on each dimer atom", "species": "ZrCl4 (zirconium tetrachloride), adsorbed whole. Its Zr is bonded to 2 F of the surface.", "structure_from": "r²SCAN+rVV10 in our DFT code relaxed it, after a search with a learned potential. It's the lowest structure found in which the adsorbate stays whole, but the search also met a lower product of a reaction. In that functional it lies at -0.68 eV from the clean slab and the free adsorbate.", "series": ["Core levels after adsorption of compounds of Zr on Si(100)-(2×1), with one F on each dimer atom, changing the ligands", "Core levels after adsorption of the compounds MCl4 on Si(100)-(2×1), with one F on each dimer atom, changing the central atom M", "Core levels after adsorption of ZrCl4 on Si(100), changing how the surface is ended"], "slab": "The slab was cut from the bulk crystal, with 7 atomic layers and an H-capped back. The lowest 2 layers and their H are held. Here its cell has 56 Si, 16 H, 8 F, Zr and 4 Cl in all, on 1.18 nm², which makes 0.85 of the added species per nm².", "definition": "A binding energy is the energy that takes one electron out of that atom's core shell, with the other electrons relaxed and the nuclei held, as in the main line of an X-ray photoelectron spectrum (XPS). It counts from the clean face's vacuum level, with the substrate's own lines held where they are on the clean face, as spectra are aligned in practice. A measured spectrum counts from the sample's Fermi level, and so lies several eV lower, so it's the distances between the lines here, the substrate's included, that compare with one. A shift is this line less the other, so that a positive one is a higher binding energy. Its initial-state part is the change in the depth of the shell's Kohn–Sham level without a hole, and its final-state part is the rest, which is negative where the hole is better screened. Satellites, multiplets and vibrations are left out.", "method": "Plane-wave PAW DFT in VASP 6.6.1, in r²SCAN, HSE06 and PBEsol, all on that one structure, with a cutoff of 450 eV, real-space projectors, Gaussian smearing of 0.05 eV, a shifted 2×2 mesh, and the Coulomb kernel cut off across the vacuum. The PAW files are Si_GW, H, F, Zr_sv and Cl_GW. Each energy is the difference of two self-consistent total energies, with and without the hole (ΔSCF). The hole is spherical and has no spin, and the rest of the core is frozen. The runs have no spin. The electron leaves the slab. Our own classical correction turns the thin slab, with a hole in every cell, into a thick solid with one hole. It treats the hole as a charge in a layered dielectric (after Komsa and Pasquarello, Phys. Rev. Lett. 110, 095505, 2013), whose permittivity is the slab's own answer to a field in r²SCAN. With a hole the bands' fillings are held, with few or no empty bands, so VASP's warnings of too few bands and of their order are expected. The energy is minimised until a step gains under 3 meV, or for at most 16 steps (twice, if those still gain over 30), in PBEsol from the ground state's orbitals, and then in each other functional from the last one's. That aims at the state which grows out of the ground state, though where the hole pulls an empty level down, electrons can drift into it. HSE06 took one point of that mesh, plus r²SCAN's change from there to the whole mesh. Charges are Bader's, from critic2, and count the hole's own. They're only a rough guide to a shift, since a hole makes its atom's basin swell, and the border between two atoms of one element moves easily. So a species' gain of Bader electrons overstates what the hole draws from the slab, most of all where its atom is bonded to the surface. A bond here is a distance within about 0.4 Å of the sum of two covalent radii.", "scale": "The calculation gives only differences, so each functional is made to match one measured line of each element, which no shift depends on: Zr 3d5/2 at 178.8 eV from the Fermi level in zirconium (as given by the X-Ray Data Booklet), with HSE06 made to match r²SCAN on ZrCl4 gas instead; Cl 2p3/2 at 207.39 eV in HCl gas (as given by Beach, 1985); F 1s at 694.31 eV in HF gas (as given by Beach, 1985); Si 2p3/2 at 107.1 eV in SiH4 gas (our estimate from the 107.3 eV that Ozaki et al., 2016 give for Si 2p, which we take for the doublet's centre). ", "known_errors": "Our lab check was on bare and ended faces of Si, Ge, diamond and SiC, small organic molecules on Si and Ge, and bare III–V faces. r²SCAN missed 31 measured shifts between two lines of one element in one sample by 0.12 eV on average, or 25% of their mean size (HSE06 by 0.12 eV and PBEsol by 0.14 eV), and by 0.6 at most, and had the right sign in 24 of the 25 of 0.2 eV or more. It missed 6 distances between lines of unlike elements by 0.17 eV on average, or 0.06% (HSE06 by 0.16 eV and PBEsol by 0.24 eV), and by 0.3 at most. In a change of those from one species or surface to another it missed by 0.23 eV, or 25% of the changes' mean size. That met our own marks. It had no case like this one, with such a species on this sort of substrate, so these values' errors may be larger. A transition metal's own line in a compound is less sure: r²SCAN missed 6 measured shifts of Ti, Cr, Fe and Co between gases by 0.45 eV on average, or 18% (HSE06 by 0.30 eV). The scale of Zr is set in a metallic crystal, and carries over to other materials less well. On such scales r²SCAN's binding energies of gases were off from measurements by -0.1 to +0.1 eV for Sn, -1.2 to -0.3 eV for Ti, -1.1 to -0.3 eV for Cr, +0.3 to +0.4 eV for Fe and +0.2 to +0.9 eV for Co (at most 0.3%), and no other element was tested. A distance between such a line and another element's has that error too, and shifts between like compounds should be surer. On the molecules by which we chose the PAW files, r²SCAN's shifts differed on average from those of all-electron PySCF, whose whole core relaxes, by 0.05 eV for Zr (2%; 4 molecules; 0.05 eV in the final-state part alone), 0.09 eV for Cl (3%; 7 molecules; 0.03 eV in the final-state part alone), 0.03 eV for F (3%; 8 molecules; 0.01 eV in the final-state part alone) and 0.18 eV for Si (7%; 6 molecules; 0.11 eV in the final-state part alone). In tests on a few insulators and semiconductors, a line moved by 0.03 eV on average and 0.16 at most with the holes twice as far apart, at the same coverage (21 holes, in PBEsol); by 0.03 eV on average and 0.10 at most with a thicker slab (9 holes, in PBEsol); by 0.01 eV on average and 0.08 at most with a finer k-mesh (15 holes, in PBEsol); by 0.03 eV on average and 0.13 at most with a cutoff of 600 eV and exact projectors (9 holes, in r²SCAN). No shift of a surface species from a free molecule was checked against measurements, and such a one also has the error of the face's vacuum level. The lines are for this coverage, and include the field of the species in the other cells. In three PBEsol tests outside metals, a quarter of the coverage moved a line by 0.14 to 0.37 eV, or 14 to 27% of the species' change to the vacuum level. A line also depends on its structure: bonds 0.02 Å shorter moved one molecule's Hf 4f by 0.22 eV.", "substrate": {"about": "Its own lines are of a hole on one atom near the clean slab's middle, which is only 6 Å under its outermost atoms, moved by their initial-state shifts to the mean of that element's atoms there.", "binding_energy_eV": {"Si 2p3/2": {"r²SCAN": 105.54, "HSE06": 105.72, "PBEsol": 105.63}}, "standard_deviation_of_those_atoms'_levels_in_r²SCAN_eV": {"Si": 0.11}, "electronic_permittivity_in_the_slab's_middle_in_r²SCAN": 11.3, "change_of_the_vacuum_level_from_the_clean_face's_in_r²SCAN_eV": 0.02}, "lines": [{"line": "Zr 3d5/2", "atom": "Zr1", "which_is": "Zr in ZrCl4, bonded to 4 Cl, and to 2 F of the surface", "atoms_like_it_with_itself": 1, "bond_lengths_ang": {"Cl": [2.32, 2.32, 2.36, 2.36], "surface F": [2.65, 2.68]}, "height_over_the_clean_face's_outermost_heavy_atom_ang": 1.5, "doubt": "Its energy was slow to settle, probably as electrons drifted into a level that the hole pulls down. So every functional's value may include some or all of that transfer, and a measured line may be split, or lie higher. ", "binding_energy_eV": {"r²SCAN": 188.37, "HSE06": 188.42, "PBEsol": 187.92}, "shifts": [{"from": "free ZrCl4's Zr bonded to 4 Cl", "eV": {"r²SCAN": -0.98, "HSE06": -0.94, "PBEsol": -1.03}, "initial-state_part_in_r²SCAN_eV": 0.44, "final-state_part_in_r²SCAN_eV": -1.42}], "in_r²SCAN": {"bader_charge_without_and_with_the_hole_e": [2.36, 2.28], "species'_gain_of_bader_electrons_with_the_hole": 0.19, "correction_for_the_hole's_images_already_included_eV": 3.11}}, {"line": "Cl 2p3/2", "atom": "Cl2", "which_is": "Cl in ZrCl4, bonded to Zr", "atoms_like_it_with_itself": 4, "bond_lengths_ang": {"Zr": [2.32]}, "height_over_the_clean_face's_outermost_heavy_atom_ang": 3.0, "binding_energy_eV": {"r²SCAN": 204.86, "HSE06": 204.9, "PBEsol": 204.85}, "shifts": [{"from": "free ZrCl4's Cl bonded to Zr", "eV": {"r²SCAN": -1.14, "HSE06": -1.13, "PBEsol": -1.16}, "initial-state_part_in_r²SCAN_eV": 0.04, "final-state_part_in_r²SCAN_eV": -1.18}], "in_r²SCAN": {"bader_charge_without_and_with_the_hole_e": [-0.55, 0.12], "species'_gain_of_bader_electrons_with_the_hole": 0.11, "range_of_the_like_atoms'_initial-state_shifts_from_this_one_eV": [-0.01, 0.31], "correction_for_the_hole's_images_already_included_eV": 3.3}}, {"line": "F 1s", "atom": "F3", "which_is": "surface F bonded to Si, and to Zr of the species", "atoms_like_it_with_itself": 2, "bond_lengths_ang": {"Si": [1.63], "species Zr": [2.68]}, "height_over_the_clean_face's_outermost_heavy_atom_ang": 0.0, "binding_energy_eV": {"r²SCAN": 692.05, "HSE06": 692.01, "PBEsol": 691.91}, "in_r²SCAN": {"bader_charge_without_and_with_the_hole_e": [-0.88, -0.09], "correction_for_the_hole's_images_already_included_eV": 2.74}}], "agreement_of_the_functionals": {"shifts_whose_sign_they_agree_on": 2, "shifts_whose_sign_they_disagree_on": 0, "their_mean_span": "0.06 eV, or 6% of the shifts' mean size"}, "clean_face's_top_atoms'_binding_energies_in_r²SCAN_eV": ["F bonded to Si, 0.0 Å deep: 691.65"], "structure": {"about": "In Å, with z along the outward normal. The atoms with lines are numbered, and the rest of the species and the slab's nearest atoms follow.", "cell_ang": [[10.872, 0.0, 0.0], [0.0, 10.872, 0.0], [0.0, 0.0, 24.0]], "atoms": ["Zr1 0.00 0.00 0.00", "Cl2 -1.26 1.23 1.51", "F3 1.59 -1.58 -1.48", "Cl 1.44 1.43 -1.21", "Cl -1.40 -1.42 -1.26", "Cl 1.23 -1.26 1.51", "Si 1.91 -1.90 -3.04", "F -1.55 1.56 -1.48", "F 4.41 1.25 -1.49", "F 1.27 4.38 -1.49", "F -4.37 -1.27 -1.49", "F -1.24 -4.40 -1.49", "Si 3.62 -3.61 -3.04", "Si 2.79 -0.05 -4.19", "Si 0.06 -2.78 -4.19", "F 4.00 -3.99 -1.54", "Si -2.76 0.04 -4.19", "Si -0.03 2.77 -4.19"]}, "run_times": ["the ground state of a slab in VASP, in PBEsol and then r²SCAN, with its answer to a field (85 atoms): 509 s on 16 vCPUs (Intel Xeon).", "the ground state of a slab in VASP, in PBEsol and then r²SCAN and then HSE06 (85 atoms): 658 s on 16 vCPUs (AMD EPYC).", "a core hole of a slab in VASP, in PBEsol and then r²SCAN, 3 runs (85 atoms): 282 to 393 s each on 16 vCPUs (AMD EPYC, Intel Xeon).", "a core hole of a slab in VASP, in PBEsol and then r²SCAN and then HSE06, 3 runs (85 atoms): 475 to 703 s each on 16 vCPUs (AMD EPYC, Intel Xeon)."]}